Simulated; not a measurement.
{"formula": "MnSiO3", "space_group": "C2/c", "property": "the elastic constants, and the bulk, shear and Young's moduli", "method": {"name": "small strains, starting from the crystal as relaxed in LDA", "program": "our DFT code", "run_in": "LDA", "as_run": ["Our DFT code strained the relaxed crystal, in LDA."], "by_quantity": ["bulk modulus: LDA, Hill's mean"], "in_general": "The cell is strained slightly along each independent direction, its atoms are relaxed, and the elastic constants are read from the stresses, in the ground state's own method and magnetic order. The moduli are Hill's means for a dense polycrystal at 0 K. They say how a perfect crystal gives at first, and nothing of when it yields or breaks. Our DFT code, VASP or ABINIT gives the forces and stresses, and our own scripts fit the constants to them. Outside our DFT code they also relax the atoms, and they correct VASP's stress for its cutoff."}, "notes": ["Our DFT code strained the relaxed crystal, in LDA."], "values": {"bulk_modulus_in_GPa": 88, "shear_modulus_in_GPa": 38, "Young's_modulus_in_GPa": 100}, "structure": {"cell": {"a": 9.746, "b": 9.288, "c": 5.232, "beta": 110.15}, "sites": [["Mn", "4e", 0, 0.115, 0.25], ["Mn", "4e", 0, 0.7717, 0.25], ["Si", "8f", 0.1951, 0.4178, 0.2335], ["O", "8f", 0.124, 0.2628, 0.1287], ["O", "8f", 0.1268, 0.0793, 0.6521], ["O", "8f", 0.14, 0.4697, 0.4789]], "relaxed_in": "LDA", "starting_structure": "a measured one from the Crystallography Open Database"}, "notes_on_the_results": {"notes": ["Elastic constants in GPa (atoms relaxed under strains of about 1%, x along a and y in the plane of a and b): C₁₁ = 127, C₁₂ = 54.2, C₁₃ = 70.1, C₂₂ = 116, C₂₃ = 91.3, C₃₃ = 231, C₄₄ = 46.2, C₅₅ = 35.7, C₆₆ = 33.7, C₁₅ = 20.4, C₂₅ = 21.3, C₃₅ = 21.4, C₄₆ = 3.5.", "A polycrystal, by Hill's mean: bulk modulus 87.8 GPa, shear modulus 38.2 GPa, Young's modulus 100 GPa, Poisson's ratio 0.31."]}, "run_times": {"this_calculation": ["Our DFT code, LDA relaxation in a fixed cell for the elastic constants, 9 runs (40 atoms, 54 k-points, spin-polarised): from 35 s (1 step) to 3.3 min (6 steps) on 16 vCPUs, summing to 18 min."]}}